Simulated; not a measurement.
{"formula": "Tl3InPu2Te6", "space_group": "C2/m", "property": "orbital make-up of the electronic states", "method": {"name": "r²SCAN+rVV10, with Löwdin's projections of the states", "program": "our DFT code", "known_error": "In our tests on 61 crystals, our DFT code and VASP agreed within 0.05 eV on a centre and 1 point on a share nine times in ten, but another choice of orbitals often changes a share by 10 to 60% of itself, and typically moves a centre by 0.1 eV, or by 0.3 for an early metal's d and 0.7 for a metal's p."}, "notes": ["Our DFT code projects the states on free atoms' orbitals, made orthogonal by Löwdin's method, and our own script averages over energy, so counts and shares are approximate.", "A shell's centre is the mean energy of the middle 80% of its filled states, over all its element's atoms, and its marks are the means around their 10% and 90% points. Its count includes its share of the bonds, so a formally empty shell has one too.", "In reality the 5f states of Pu are much changed by spin–orbit coupling and by correlation, which are left out, so their figures are only a rough guide.", "The shares of the highest filled and the lowest empty state are means over any states that are degenerate with them. Those within 0.3 eV can differ, since a flatter band nearby can outweigh that state.", "The rest of the states lies in shells that aren't named, such as most elements' outer s, or in no orbital, as between the atoms. Most metals' empty p shells aren't projected on, so their neighbours' counts and shares take in part of that weight.", "The d shell of Pu is wide enough to take in part of the neighbours' states, so its weight in the filled states can be too high.", "These states are calculated without spin–orbit coupling, which would split In 5p, Te 5p and Tl 6p, and could mix or swap the make-up of the band edges.", "The remaining notes are on the crystal's structure and ground state.", "A partly filled 5f shell has several states in r²SCAN, and a calculation can end in one that is up to 0.1 eV per atom above the lowest, with another gap and another ranking of the magnetic orders.", "The ground state's band edges weren't searched for again with spin–orbit coupling, so its gap with that may be too wide. The ground state's two gaps alone don't show whether spin–orbit coupling has inverted the bands.", "r²SCAN+rVV10 can choose the wrong magnetic order, or give one to a crystal that really has none."], "caution": "The crystal's structure or ground state is in some doubt; see the notes after the results.", "structure": {"cell": {"a": 7.714, "b": 13.531, "c": 8.404, "beta": 108.59}, "sites": [["Tl", "2a", 0, 0, 0], ["Tl", "4g", 0, 0.3253, 0], ["In", "2d", 0, 0.5, 0.5], ["Pu", "4h", 0, 0.1641, 0.5], ["Te", "4i", 0.2508, 0, 0.7243], ["Te", "8j", 0.2297, 0.3401, 0.7119]], "relaxed_in": "r²SCAN+rVV10", "starting_structure": "a calculated one from the Alexandria database"}, "values": {"filled_shells": {"Tl 6s": {"electrons_per_atom": 1.9, "centre_eV": -4.91, "lower_mark_eV": -6.1, "upper_mark_eV": -1.1}, "Tl 6p": {"electrons_per_atom": 1.1, "centre_eV": null, "lower_mark_eV": null, "upper_mark_eV": -1.4}, "In 5s": {"electrons_per_atom": 1.1, "centre_eV": -5.8, "lower_mark_eV": -10.3, "upper_mark_eV": -3.9}, "In 5p": {"electrons_per_atom": 1.7, "centre_eV": null, "lower_mark_eV": null, "upper_mark_eV": -1.9}, "Pu 6d": {"electrons_per_atom": 2.0, "centre_eV": null, "lower_mark_eV": null, "upper_mark_eV": -1.1}, "Pu 5f": {"electrons_per_atom": 5.4, "centre_eV": -0.87, "lower_mark_eV": -1.8, "upper_mark_eV": -0.4}, "Te 5s": {"electrons_per_atom": 1.7, "centre_eV": -10.74, "lower_mark_eV": -11.6, "upper_mark_eV": -8.5}, "Te 5p": {"electrons_per_atom": 4.3, "centre_eV": -2.15, "lower_mark_eV": -4.4, "upper_mark_eV": -0.9}}, "shares_within_0.3_eV_of_the_valence_band_top_percent": {"Te 5p": 42, "Pu 5f": 41, "Tl 6s": 8, "Pu 6d": 4, "Tl 6p": 2, "In 5p": 1, "Te 5s": 1, "In 5s": 1, "the rest": 1}, "shares_within_0.3_eV_of_the_conduction_band_bottom_percent": {"Pu 5f": 27, "In 5s": 23, "Pu 6d": 18, "Te 5p": 18, "Tl 6p": 10, "Tl 6s": 1, "Te 5s": 1, "the rest": 2}, "shares_of_the_highest_filled_state_percent": {"Pu 5f": 42, "Te 5p": 40, "Tl 6s": 15, "Te 5s": 2}, "shares_of_the_lowest_empty_state_percent": {"In 5s": 33, "Te 5p": 24, "Tl 6p": 19, "Pu 6d": 15, "Pu 5f": 4, "Te 5s": 1, "the rest": 5}}, "ground_state": {"method": "r²SCAN+rVV10", "program": "our DFT code", "energy_above_hull_meV_per_atom": 54, "magnetic_order": "antiferromagnetic"}, "notes_on_the_results": {"notes": ["Part of Tl 6p lies far down, among the s bands, which pull its lower mark down to −10.8 eV, and can pull its centre too, which comes out at −3.74 eV, so neither is given as a value.", "Part of In 5p lies far down, among the s bands, which pull its lower mark down to −10.9 eV, and can pull its centre too, which comes out at −4.76 eV, so neither is given as a value.", "Part of Pu 6d lies far down, among the s bands, which pull its lower mark down to −10.8 eV, and can pull its centre too, which comes out at −3.75 eV, so neither is given as a value.", "Energies are from the valence-band top, and states are counted down to −12 eV, or −17 for Tl 6s, Tl 6p, In 5s, In 5p, Pu 6d, Te 5s and Te 5p. A shell may have gaps between its marks, so its centre is a mean and needn't be a level. Weight in a distant band can pull a mark far out, and the centre too.", "The remaining notes are on the crystal's structure and ground state.", "The ground state's moments on plutonium are the spins alone, without the orbital moments that spin–orbit coupling brings. The real moments on plutonium, and their order, may be quite different, or they may vanish.", "In r²SCAN+rVV10, a gap as narrow as this crystal's is often half the real one, or less."]}, "run_times": {"this_property": ["Our DFT code, r²SCAN+rVV10 single point with density of states (24 atoms, 48 k-points, 224-point k-mesh for the density of states, spin-polarised): 8.4 min on 16 vCPUs (Intel Xeon)."]}}